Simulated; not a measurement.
{"formula": "C16H14N2O3", "space_group": "P-1", "property": "Bader charges", "method": {"name": "r²SCAN+rVV10, with Bader's analysis of the density", "program": "our DFT code", "known_error": "In our tests on over 100 crystals, our DFT code's and VASP's mean charges of an element differed by 0.01 e in the median, and by about 0.3 e at most, in perchlorates, where our DFT code's match a calculation with all the electrons."}, "notes": ["Sites are numbered by element in the order of the structure's list, and are given only where an element's atoms differ by 0.05 e or more.", "A Bader charge is not an oxidation state: in a salt it's usually smaller, and in an alloy it also counts how the atoms share the space.", "Our own script averages the atoms' charges, and gives any maximum of the density on a bond between two like atoms of a non-metal or metalloid to those atoms.", "The remaining notes are on the crystal's structure and ground state.", "In a crystal of molecules, the gap in r²SCAN+rVV10 was typically 35 to 45% narrower than by G₀W₀ in our tests."], "structure": {"cell": {"a": 6.096, "b": 6.588, "c": 16.682, "alpha": 92.79, "beta": 99.57, "gamma": 99.15}, "sites": [["C", "2i", -0.0084, 0.2252, 0.2218], ["C", "2i", 0.0072, 0.2714, 0.9047], ["C", "2i", 0.0559, 0.9273, 0.132], ["C", "2i", 0.0808, 0.9879, 0.8208], ["C", "2i", 0.0908, 0.692, 0.4356], ["C", "2i", 0.1055, 0.7015, 0.3536], ["C", "2i", 0.2104, 0.3903, 0.8942], ["C", "2i", 0.2835, 0.1076, 0.8116], ["C", "2i", 0.2947, 0.7227, 0.4886], ["C", "2i", 0.3141, 0.7417, 0.3274], ["C", "2i", 0.3496, 0.3083, 0.8473], ["C", "2i", 0.3442, 0.2436, 0.3193], ["C", "2i", 0.4713, 0.7037, 0.9267], ["C", "2i", 0.4392, 0.2456, 0.4071], ["C", "2i", 0.505, 0.7598, 0.4642], ["C", "2i", 0.5172, 0.7718, 0.3817], ["H", "2i", 0.0475, 0.3234, 0.6918], ["H", "2i", 0.0677, 0.3356, 0.5425], ["H", "2i", 0.0359, 0.2105, 0.3516], ["H", "2i", 0.0962, 0.6641, 0.0571], ["H", "2i", 0.0988, 0.3231, 0.1878], ["H", "2i", 0.1553, 0.7041, 0.7718], ["H", "2i", 0.2143, 0.0183, 0.124], ["H", "2i", 0.3143, 0.749, 0.2627], ["H", "2i", 0.3924, 0.0413, 0.7761], ["H", "2i", 0.3226, 0.1956, 0.6389], ["H", "2i", 0.3882, 0.3734, 0.0493], ["H", "2i", 0.4782, 0.7354, 0.8635], ["H", "2i", 0.5067, 0.399, 0.8382], ["H", "2i", 0.4817, 0.8467, 0.9636], ["O", "2i", 0.2604, 0.582, 0.9333], ["O", "2i", 0.3313, 0.7207, 0.5717], ["O", "2i", 0.4674, 0.2622, 0.2678], ["N", "2i", 0.1186, 0.2227, 0.3039], ["N", "2i", 0.3287, 0.2217, 0.4669]], "relaxed_in": "r²SCAN+rVV10", "starting_structure": "a measured one from the Crystallography Open Database"}, "values": {"mean_charges_e": {"C": 0.3, "H": 0.09, "O": -1.18, "N": -1.26}, "charges_of_unlike_sites_e": {"C1": 0.37, "C2": -0.03, "C3": -0.04, "C4": -0.01, "C5": 0.03, "C6": -0.03, "C7": 0.5, "C8": -0.06, "C9": 0.42, "C10": -0.02, "C11": -0.04, "C12": 1.61, "C13": 0.44, "C14": 1.2, "C15": 0.43, "C16": -0.02, "H1": 0.07, "H2": 0.11, "H3": 0.46, "H4": 0.08, "H5": 0.06, "H6": 0.07, "H7": 0.05, "H8": 0.06, "H9": 0.07, "H10": 0.07, "H11": 0.04, "H12": 0.07, "H13": 0.06, "H14": 0.04, "O1": -1.16, "O2": -1.14, "O3": -1.23}, "mean_basin_volumes_Å3": {"C": 9.7, "H": 6.2, "O": 15.8, "N": 14.4}}, "ground_state": {"method": "r²SCAN+rVV10", "program": "our DFT code", "energy_above_hull_meV_per_atom": 220, "magnetic_order": "none"}, "notes_on_the_results": {"notes": ["The basins leave out 2% of the cell, where the density is under 0.001 electrons per bohr³.", "The remaining notes are on the crystal's structure and ground state.", "Its volume ends 7% smaller than in the measured structure from which it began. The calculation leaves out thermal and zero-point expansion."]}, "run_times": {"this_property": ["Our DFT code, r²SCAN+rVV10 single point with Bader charges (70 atoms, 60 k-points): 34 s on 16 vCPUs (AMD EPYC)."]}}